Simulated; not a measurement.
{"formula": "Ti6Pb2O", "space_group": "P-3m1", "property": "surface energy and work function", "of": {"face": "(1 0 -1 1)", "terminations": ["2 Ti, with 2 Ti at 0.51 Å beneath it as cut", "Pb, with Ti at 0.16 Å beneath it as cut"]}, "method": {"name": "r²SCAN on a slab", "program": "dft", "known_error": "In our r²SCAN tests on four faces of Fe and Ni, work functions were 0.25 to 1.0 eV too low, and Fe's mean surface energy matched measurement; other magnets' are untested."}, "notes": ["Those differ slightly, which adds to the error of any difference between the runs, and can by itself fail a check.", "The slab was started in the crystal's magnetic order, and no other was tried at the face.", "The surface stress is rough: in our test on one face of a metal, it went from 0.8 to 1.9 N/m with the mesh and the thickness.", "The moments are sizes, for each element's outermost atoms, however deep those lie. Each is within a sphere whose radius is about 0.4 of its atom's shortest bond, so a change in that bond at the face changes the value by that alone.", "The cut breaks 23.5 Ti–Pb (2.98 to 3.02 Å), 23.5 Ti–Ti (2.79 to 3.09 Å) and 4.7 Ti–O (2.10 Å) bonds per nm², for the two new faces together.", "The slab's two sides differ, so its energy and stress are their means, and any pair of numbers is in the order of the terminations.", "The slab is bare and stoichiometric. A learned potential (PET-OMat) chose its cut and starting positions, from which r²SCAN relaxed it, with its middle held. A reconstruction may have been missed, and no other thickness was tried.", "The values leave out spin–orbit coupling."], "caution": "The crystal's structure or ground state is in some doubt; see the notes after the results.", "structure": {"cell": {"a": 5.992, "c": 4.808}, "sites": [["Ti", "6i", 0.1612, 0.8388, 0.2655], ["Pb", "2d", "1/3", "2/3", 0.7626], ["O", "1a", 0, 0, 0]], "relaxed_in": "r²SCAN", "starting_structure": "a calculated one from the Open Quantum Materials Database", "slab": {"atoms": 27, "thickness_A": 10.5, "surface_cell": {"a": 6.0, "b": 7.7, "gamma": 112.9}}}, "values": {"mean_surface_energy_J_per_m2": 1.58, "work_function_eV": [3.64, 3.8], "mean_tensile_surface_stress_averaged_over_directions_N_per_m": 1.3, "outer_atoms_move_out_from_slab_middle_A": [{"Ti": -0.06}, {"Pb": -0.02}], "moment_within_spheres_of_topmost_atoms_μB": [{"Ti": 1.31}, {"Ti": 0.7}], "their_moment_within_spheres_in_the_crystal_μB": [{"Ti": 0.25}, {"Ti": 0.38}]}, "ground_state": {"method": "r²SCAN", "program": "dft", "energy_above_hull_meV_per_atom": 0, "magnetic_order": "antiferromagnetic", "kind_of_order_is_decided_in_this_method": false}, "notes_on_the_results": {"notes": ["Another cut of this face gives 1.63 J/m², as the mean of its two sides.", "The remaining notes are on the crystal's structure and ground state.", "The magnetic order is undecided, since the lowest states are too close to rank with confidence. DFT often gives a metal weak moments that the real one lacks, so this one's may not be real.", "In its magnetic order, a distortion strains the crystal by up to 0.4% and shifts atoms by up to 0.03 Å, which is averaged out in the structure that is given."]}, "run_times": {"this_property": ["The learned potential PET-OMat, first guess at the structure, which DFT may not use (9 atoms): 8 s on 4 vCPUs (AMD EPYC).", "The learned potential PET-OMat, screening and relaxations of candidate slabs, 3 runs (at most 96 atoms): from 39 s (1 face) to 2.0 min (12 faces) on 16 vCPUs, summing to 3.5 min.", "r²SCAN relaxation in a fixed cell, 3 runs (spin-polarised, cell with vacuum): from 2.7 min (27 atoms, 36 k-points, 7 steps) to 10 min (54 atoms, 20 k-points, 6 steps) on 16 vCPUs (AMD EPYC), summing to 16 min.", "r²SCAN single point, 5 runs (spin-polarised): from 82 s (9 atoms, 1,539 k-points) to 14 min (54 atoms, 40 k-points, cell with vacuum) on 16 vCPUs (AMD EPYC), summing to 25 min.", "r²SCAN single point, 3 runs (spin-polarised): from 94 s (9 atoms, 1,400 k-points) to 4.6 min (27 atoms, 100 k-points, cell with vacuum) on 16 vCPUs, summing to 9.1 min.", "r²SCAN single point (54 atoms, 60 k-points, spin-polarised, cell with vacuum): 11 min on 32 vCPUs (AMD EPYC).", "r²SCAN single point (18 atoms, 840 k-points, spin-polarised): 16 s on one H100 GPU.", "r²SCAN relaxation in a fixed cell (27 atoms, 49 k-points, spin-polarised, cell with vacuum, 6 steps): 10 s on one H100 GPU.", "r²SCAN relaxation in a fixed cell (54 atoms, 28 k-points, spin-polarised, cell with vacuum, 5 steps): 2.8 h on 16 vCPUs (AMD EPYC).", "Together these used 66 vCPU-hours and 25 s of an H100.", "These runs were for 5 cuts of its faces together."]}}